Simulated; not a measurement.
{"property": "segregation of a dopant, solute or vacancy to a planar fault", "host": "Ru", "host_structure": "fcc", "fault": "coherent twin boundary on (1 1 1)", "guest": "Cr on a site of Ru", "series": ["Guests on sites of Ru at the coherent twin boundary on (1 1 1) in fcc Ru"], "definition": "A segregation energy is that of the cell with the guest at a site, less that with it at the reference, 8.7 Å from the fault's middle. A negative one means that the fault binds the guest.", "method": "r²SCAN, with plane waves and PAW, in a fixed periodic cell of 192 sites, in which the faults lie 17 Å apart and the guest 9.3 Å from its images. The learned potential PET-MAD, which knows no charge, relaxed 15 starts, with the guest or its neighbours pushed off each site. r²SCAN relaxed every atom, from each ideal site, keeping each start's symmetry. The plane waves faded out smoothly about a cutoff of 480 eV, with Gaussian smearing of 0.2 eV, and energies are taken to zero width. It was relaxed on 4×4×1 k-points, and its energy is on 7×7×2. The DFT code's search for lower electronic states ran on each final structure, on the coarser mesh, and included magnetic ones. PBEsol and RPBE repeated the main sites as single points on r²SCAN's structures, at 390 and 390 eV. The structures were scaled by 0.996 for PBEsol and 1.012 for RPBE, which brings the pure host to that functional's own volume. There is no spin–orbit coupling, and no vibration or temperature. Neighbours are listed out to 3.27 Å, or to 1.22 times the nearest one's distance if that is more.", "known_errors": "No segregation energy has been checked directly. The changes that they imply in an intrinsic fault's energy missed their check against four measured alloys of Cu and Ag, with 5 to 10% of solute: all fell, as measured, but the median error was 75% (8 mJ/m²), and the three of Cu fell too far. Wider or longer cells, or denser k-meshes, moved the energies of ten substitutional solutes in nonmagnetic elemental metals by 0.005 eV (5%) on average, and at most by 0.02. Larger cells weren't tried in compounds. A search with three times the starts and no symmetry changed one of 13 cases drawn at random, none of them an interstitial, by over 0.01 eV. That was Ni in TiN, by 0.06, which can leave its site in several directions. A metal's expansion is an estimate, corrected by the finer mesh's stress and a guessed stiffness, and can differ by 0.05 Å from its relaxed structure's.", "doubts": ["Some of these results are doubtful; see the notes after them."], "segregation_energy_on_the_site_nearest_the_fault's_middle_eV": {"r2SCAN": -0.038, "PBEsol": -0.213, "RPBE": -0.142}, "agreement": "The methods agree on the sign. They span 0.175, or 134% of their mean size.", "lowest_site_near_the_fault": {"height_ang": -4.36, "segregation_energy_eV": {"r2SCAN": -0.044, "PBEsol": -0.008, "RPBE": -0.021}}, "sites": [{"height_ang": 0.0, "segregation_energy_eV": {"r2SCAN": -0.038, "PBEsol": -0.213, "RPBE": -0.142}, "r2SCAN": {"without_the_guest": {"stacking": "hexagonal", "neighbours_ang": "6 Ru at 2.638, 6 Ru at 2.677", "bader_charge_e": 0.01}, "neighbours_ang": "6 Ru at 2.636, 6 Ru at 2.664", "move_off_the_site_ang": 0.0, "bader_charge_e": 0.86, "moment_muB": 1.9, "segregation_on_the_coarser_mesh_eV": -0.03}}, {"height_ang": -2.14, "segregation_energy_eV": {"r2SCAN": -0.021, "PBEsol": -0.106, "RPBE": -0.058}, "r2SCAN": {"without_the_guest": {"stacking": "cubic", "neighbours_ang": "3 Ru at 2.638, 6 Ru at 2.677, 3 Ru at 2.709", "bader_charge_e": 0.0}, "neighbours_ang": "3 Ru at 2.628, 6 Ru at 2.679, 3 Ru at 2.701", "move_off_the_site_ang": 0.0, "bader_charge_e": 0.86, "moment_muB": 2.13, "segregation_on_the_coarser_mesh_eV": -0.01}}, {"height_ang": -4.36, "segregation_energy_eV": {"r2SCAN": -0.044, "PBEsol": -0.008, "RPBE": -0.021}, "r2SCAN": {"without_the_guest": {"stacking": "cubic", "neighbours_ang": "3 Ru at 2.661, 6 Ru at 2.677, 3 Ru at 2.709", "bader_charge_e": -0.01}, "neighbours_ang": "3 Ru at 2.668, 6 Ru at 2.679, 3 Ru at 2.716", "move_off_the_site_ang": 0.0, "bader_charge_e": 0.87, "moment_muB": 2.36, "segregation_on_the_coarser_mesh_eV": -0.045}}, {"height_ang": -6.53, "segregation_energy_eV": {"r2SCAN": -0.018}, "r2SCAN": {"without_the_guest": {"stacking": "cubic", "neighbours_ang": "3 Ru at 2.661, 6 Ru at 2.677, 3 Ru at 2.682", "bader_charge_e": 0.01}, "neighbours_ang": "3 Ru at 2.656, 9 Ru at 2.679", "move_off_the_site_ang": 0.0, "bader_charge_e": 0.87, "moment_muB": 2.2, "segregation_on_the_coarser_mesh_eV": -0.017}}, {"height_ang": -8.72, "role": "the reference", "stands_at_eV": 0.0, "r2SCAN": {"without_the_guest": {"stacking": "cubic", "neighbours_ang": "6 Ru at 2.677, 6 Ru at 2.682", "bader_charge_e": 0.0}, "neighbours_ang": "12 Ru at 2.681", "move_off_the_site_ang": 0.0, "bader_charge_e": 0.87, "moment_muB": 2.29}}], "change_in_the_fault's_energy_for_each_percent_of_those_sites_mJ_per_m2": {"about": "It's an estimate for dilute guests spread at random, with no segregation. One part sums the energies on the 5 atomic planes of Ru nearest the fault, and is uncertain by about 2.3, from the reference alone. The other is from the fault's own stress, as each per cent changes the lattice by −0.01%, taken as alike along all axes.", "r2SCAN": -4.0, "its_parts": {"from_the_sites": -4.3, "from_the_lattice": 0.4}}, "relaxation_volume_at_the_reference_from_the_cell's_pressure_r2SCAN_ang3": -0.4, "clean_fault_r2SCAN": {"energy_mJ_per_m2": -252, "expansion_along_the_normal_ang": -0.04, "volume_for_each_site_ang3": 13.53}, "perfect_crystal_r2SCAN": {"space_group": "Fm-3m (225)", "unstrained_cell_to_which_the_indices_refer": {"a_ang": 3.786, "b_ang": 3.786, "c_ang": 3.786, "alpha": 90.0, "beta": 90.0, "gamma": 90.0}, "bulk_modulus_at_fixed_shape_and_sites_GPa": 332}, "structures_r2SCAN": {"about": "The atoms are those nearest the guest, in Å from it, with z along the fault's normal.", "cell_ang": [[8.031, -4.636, 0.0], [0.0, 9.273, 0.0], [0.0, 0.0, 34.883]], "at_a_height_of_0.0_ang": ["Cr 0.000 0.000 0.000", "Ru -1.336 0.771 -2.138", "Ru -1.336 0.771 2.138", "Ru 0.000 -1.543 -2.138", "Ru 0.000 -1.543 2.138", "Ru 1.336 0.771 -2.138", "Ru 1.336 0.771 2.138", "Ru 1.328 2.309 0.000", "Ru 2.664 -0.005 0.000", "Ru -1.336 -2.305 0.000", "Ru 1.336 -2.305 0.000", "Ru -2.664 -0.005 0.000", "Ru -1.328 2.309 0.000", "Ru -2.671 -1.542 -2.135", "Ru -2.671 -1.542 2.135", "Ru 2.671 -1.542 -2.135", "Ru 2.671 -1.542 2.135", "Ru 0.000 3.084 -2.135", "Ru 0.000 3.084 2.135", "Ru 4.014 0.773 -2.132", "Ru 4.014 0.773 2.132", "Ru -2.677 3.090 -2.132", "Ru -2.677 3.090 2.132", "Ru -1.337 -3.863 -2.132", "Ru -1.337 -3.863 2.132", "Ru 1.337 -3.863 -2.132", "Ru 1.337 -3.863 2.132", "Ru 2.677 3.090 -2.132", "Ru 2.677 3.090 2.132", "Ru -4.014 0.773 -2.132"], "at_the_reference": ["Cr 0.000 0.000 0.000", "Ru 1.340 2.321 0.000", "Ru 2.680 0.000 0.000", "Ru -1.340 -2.321 0.000", "Ru 1.340 -2.321 0.000", "Ru -2.680 0.000 0.000", "Ru -1.340 2.321 0.000", "Ru 1.339 0.773 -2.192", "Ru -1.339 -0.773 2.192", "Ru 1.339 -0.773 2.192", "Ru 0.000 -1.547 -2.192", "Ru 0.000 1.547 2.192", "Ru -1.339 0.773 -2.192", "Ru 2.668 1.541 2.184", "Ru -2.668 -1.541 -2.184", "Ru 0.000 -3.081 2.184", "Ru 2.668 -1.541 -2.184", "Ru -2.668 1.541 2.184", "Ru 0.000 3.081 -2.184", "Ru 1.335 0.771 4.358", "Ru -1.335 -0.771 -4.358", "Ru 0.000 -1.542 4.358", "Ru 1.335 -0.771 -4.358", "Ru -1.335 0.771 4.358", "Ru 0.000 1.542 -4.358", "Ru 4.015 2.318 0.000", "Ru 0.000 4.636 0.000", "Ru 4.015 -2.318 0.000", "Ru -4.012 -0.774 2.192", "Ru 2.677 3.088 -2.192"]}, "notes_on_the_results": {"doubts": ["The two farthest sites differ by 0.018 eV, or 41% of the largest energy near the fault, so the reference is that uncertain.", "In PBEsol the largest moments at the main sites are 0.46, 0, 0 and 0.7 μB, unlike r²SCAN's, so its energies are of another magnetic state.", "In RPBE the largest moments at the main sites are 1.52, 0, 1.1 and 1.62 μB, unlike r²SCAN's, so its energies are of another magnetic state."]}, "run_times": ["r²SCAN relaxation of the perfect crystal, in the DFT code (1 atoms): 14 s on 8 vCPUs (AMD EPYC).", "r²SCAN relaxation of a fault, with single points of it and of the perfect crystal, in the DFT code (16 atoms): 452 s on 16 vCPUs (AMD EPYC).", "a search of a guest's sites and forms on the learned potential PET-MAD (192 atoms): 109 s on 16 vCPUs (AMD EPYC).", "r²SCAN runs of the wide cell without a guest, in the DFT code, 2 runs (192 atoms): 209 to 582 s each on 16 vCPUs (AMD EPYC, Intel Xeon).", "r²SCAN relaxation and single point of a guest at one site, in the DFT code (192 atoms): 1,957 s on 32 vCPUs (Intel Xeon).", "r²SCAN relaxation and single point of a guest at one site, in the DFT code, 3 runs (192 atoms): 64 to 95 s each on one H100.", "r²SCAN relaxation and single point of a guest at one site, in the DFT code (192 atoms): 2,623 s on 16 vCPUs (Intel Xeon).", "PBEsol search for the perfect crystal's volume, in the DFT code (1 atoms): 8 s on 8 vCPUs (AMD EPYC).", "PBEsol single points on r²SCAN's structures, in the DFT code, 2 runs (192 atoms): 1,178 to 1,528 s each on 16 vCPUs (AMD EPYC, AMD EPYC 9755).", "PBEsol single points on r²SCAN's structures, in the DFT code, 2 runs (192 atoms): 56 to 67 s each on one H100.", "RPBE search for the perfect crystal's volume, in the DFT code (1 atoms): 7 s on 8 vCPUs (AMD EPYC).", "RPBE single points on r²SCAN's structures, in the DFT code, 2 runs (192 atoms): 993 to 2,464 s each on 16 vCPUs (AMD EPYC, Intel Xeon).", "RPBE single points on r²SCAN's structures, in the DFT code, 2 runs (192 atoms): 63 to 68 s each on one H100."]}